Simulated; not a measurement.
{"formula": "C8H8OS", "space_group": "P2_1/c", "property": "band gap", "method": {"name": "HSE06, without phonons or spin–orbit coupling, but for the values that name the coupling", "program": "dft", "known_error": ""}, "notes": ["HSE06's band edges were sought on its k-mesh, at points where the ground state's bands lie at or near their edges, and where its own levels pointed to a narrower gap. So a place that symmetry doesn't fix is usually taken from those bands, and is only rough.", "Coordinates of k are in the reciprocal axes of the conventional cell."], "structure": {"cell": {"a": 7.846, "b": 8.108, "c": 11.632, "beta": 110.73}, "sites": [["C", "4e", 0.0906, 0.1022, 0.4021], ["C", "4e", 0.2103, 0.0552, 0.9744], ["C", "4e", 0.2383, 0.0989, 0.8679], ["C", "4e", 0.2447, 0.5949, 0.5392], ["C", "4e", 0.3161, 0.7394, 0.5142], ["C", "4e", 0.3216, 0.0011, 0.7954], ["C", "4e", 0.381, 0.732, 0.9178], ["C", "4e", 0.3869, 0.6642, 0.3266], ["H", "4e", -0.0338, 0.1617, 0.4024], ["H", "4e", 0.0569, 0.5217, 0.8643], ["H", "4e", 0.1547, 0.1495, 0.0171], ["H", "4e", 0.1892, 0.0941, 0.4957], ["H", "4e", 0.2106, 0.5937, 0.6221], ["H", "4e", 0.3293, 0.6583, 0.077], ["H", "4e", 0.44, 0.6109, 0.9162], ["H", "4e", 0.4548, 0.7124, 0.2671], ["O", "4e", 0.3369, 0.0685, 0.7027], ["S", "4e", 0.1837, 0.2066, 0.3011]], "relaxed_in": "r²SCAN+rVV10", "starting_structure": "a measured one from the Crystallography Open Database"}, "values": {"band_gap_eV": 2.76, "gap_type": "indirect, but nearly direct", "valence_top_at": "near k = (0.21, 0.11, −0.16)", "conduction_bottom_at": "near k = (0.17, 0.06, −0.58)", "least_direct_gap_eV": 2.78, "least_direct_gap_at": "near k = (0.15, 0, −0.24)", "band_gap_with_spin_orbit_eV": 2.75}, "ground_state": {"method": "r²SCAN+rVV10", "program": "dft", "energy_above_hull_meV_per_atom": 213, "band_gap_eV": 2.16, "magnetic_order": "none"}, "notes_on_the_results": {"notes": ["At their nearest, the two edges' k-points lie 0.26 Å⁻¹ apart.", "The gap with spin–orbit coupling is HSE06's, less the 0.01 eV that the coupling takes from the gap in r²SCAN on this structure.", "The remaining notes are on the crystal's structure and ground state.", "Its volume ends 5% smaller than in the measured structure from which it began. The calculation leaves out thermal and zero-point expansion."]}, "run_times": {"this_property": ["HSE06 single point with band energies (72 atoms, 18 k-points, bands at 10 k-points): 39 s on 32 vCPUs (Intel Xeon).", "r²SCAN single point, 2 runs (72 atoms): 12 s (18 k-points) and 14 s (60 k-points) on 16 vCPUs.", "r²SCAN single point with band energies, 3 runs (72 atoms, 18 k-points): from 15 s (bands at 62 k-points) to 24 s (bands at 48 k-points) on 16 vCPUs, summing to 55 s.", "r²SCAN+SOC single point with band energies (72 atoms, 18 k-points, with a search for the band edges over many further k-points): 51 s on 16 vCPUs (Intel Xeon).", "Together these used 56 vCPU-minutes.", "Of these, the runs added for a study of the band edges with spin–orbit coupling (methods run: r²SCAN, r²SCAN+SOC) used 35 vCPU-minutes.", "A calculation may also rest on runs that weren't added for it."]}}